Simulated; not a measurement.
{"formula": "ThGe2", "space_group": "Cmcm", "property": "relaxed structure and formation energy", "method": {"name": "r²SCAN", "program": "our DFT code", "known_error": "On alloys and other crystals with few anions or none in our tests, it missed measured formation enthalpies by 0.05 eV per atom and volumes by 1.5% on average. Its competing phases and elements may have used one too. Put on one zero, their energies agreed within 0.13 meV per atom in nine of ten, but about one magnetic run in fifty ended in another state."}, "notes": ["A learned potential took the relaxation's first steps, and DFT finished it. No distortion of lower symmetry was looked for, except any that an order of spins or orbitals brings, so the crystal may be unstable against one.", "The values with spin–orbit coupling rest on a further run, with no atom moved. All the others leave it out. In our tests on ThN and ThTe, the coupling raised the formation energy by 0.01 eV per atom in our DFT code, but by 0.06 and 0.03 in VASP.", "The hull is built from a list of measured and predicted phases of these elements, in the same method. Most of those were relaxed by a learned potential and then loosely by DFT, which in a few left the potential's cell as it was.", "In our tests the cohesive energies of Th to Cm missed by up to 1 eV per atom.", "The states at the Fermi level are averaged over about 0.1 eV.", "A label such as Ge1 counts that element's sites, in the structure's order.", "The formation energy is relative to fcc Th and diamond Ge.", "A real form can lie above another if it is made at high pressure or temperature. DFT can also misrank two forms, as r²SCAN puts rutile above anatase, and hcp Co above bcc.", "Thorium has no stable isotope, so this crystal is radioactive."], "values": {"formation_energy_eV_per_atom": -0.65, "energy_above_hull_meV_per_atom": 23, "cohesive_energy_eV_per_atom": 5.22, "band_gap_eV": 0.0, "states_at_fermi_level_per_eV_per_atom": 0.33, "unenhanced_sommerfeld_coefficient_mJ_per_K2_per_mol_of_atoms": 0.78, "density_g_per_cm3": 8.86, "volume_Å3_per_atom": 23.58, "magnetic_order": "none", "formation_energy_with_spin_orbit_eV_per_atom": -0.654, "band_gap_with_spin_orbit_eV": 0.0, "states_at_fermi_level_with_spin_orbit_per_eV_per_atom": 0.32, "dimensions_of_bonding": 3, "is_polar": false, "nearest_neighbours_Å": {"Ge–Ge": 2.55, "Th–Ge": 3.07}, "neighbours": {"Th": "10 Ge at 3.07 to 3.38 Å and 2 Th at 3.98 Å", "Ge1": "2 Ge at 2.55 Å (103° apart) and 6 Th (4 at 3.07 and 2 at 3.38 Å)", "Ge2": "4 Ge at 2.87 Å and 4 Th (2 at 3.14 and 2 at 3.16 Å)"}, "lowest_mixture_of_other_formulas": [{"formula": "Th3Ge5", "space_group": "Fdd2", "share_of_atoms": 0.889, "formation_energy_eV_per_atom": -0.7, "structure_is_by_analogy": true}, {"formula": "Ge", "share_of_atoms": 0.111}], "energy_above_that_mixture_meV_per_atom": -27}, "measured": ["Measured: density 8.64 g/cm³ (ZrSi2 type, pycnometry)."], "structure": {"cell": {"a": 4.144, "b": 17.15, "c": 3.982}, "sites": [["Th", "4c", 0, 0.1096, 0.25], ["Ge", "4c", 0, 0.4538, 0.25], ["Ge", "4c", 0, 0.7489, 0.25]], "relaxed_in": "r²SCAN", "before_relaxation": {"source": "a calculated one from the Materials Project", "space_group": "Cmcm", "cell": {"a": 4.144, "b": 17.108, "c": 3.986}, "sites": [["Th", "4c", 0, 0.1098, 0.25], ["Ge", "4c", 0, 0.4536, 0.25], ["Ge", "4c", 0, 0.7487, 0.25]]}}, "notes_on_the_results": {"notes": ["The crystal lies 23 meV per atom above another structure of this formula, one from the Materials Project in space group Cmmm. That structure has a formation energy of −0.672 eV per atom and 23.5 Å³ per atom, and is listed with 6 atoms in its primitive cell. On its own mesh of k-points, that structure's gap is zero in r²SCAN. The Materials Project or the COD lists a sample in that space group.", "The relaxed crystal is itself among the listed phases, one from the Materials Project, and the Materials Project or the COD lists a sample in its space group.", "No lower state came from starting with parallel spins."]}, "run_times": {"relaxation_and_ground_state": ["Our DFT code, r²SCAN single point, 5 runs (6 atoms): from 8 s (280 k-points, spin-polarised, light settings) to 30 s (630 k-points) on 4 vCPUs, summing to 74 s.", "Our DFT code, r²SCAN relaxation (6 atoms, 270 k-points, 5 steps): 28 s on 4 vCPUs (Intel Xeon Platinum 8259CL).", "Our DFT code, r²SCAN single point with band energies (6 atoms, 320 k-points, bands at 274 k-points): 14 s on 4 vCPUs (Intel Xeon 6975P-C).", "Our DFT code, r²SCAN single point with density of states (6 atoms, 160 k-points, 1,280-point k-mesh for the density of states): 24 s on 4 vCPUs (Intel Xeon Platinum 8488C).", "Our DFT code, r²SCAN+SOC single point with density of states (6 atoms, 160 k-points, 1,280-point k-mesh for the density of states): 38 s on 16 vCPUs (AMD EPYC).", "Together these used 19 vCPU-minutes."]}}